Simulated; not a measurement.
{"formula": "K2NiSb2", "space_group": "Cmcm", "property": "Mössbauer parameters", "of": {"nucleus": "121Sb"}, "method": {"name": "r²SCAN+rVV10", "program": "dft", "known_error": "In our tests its isomer shifts missed 16 measured ones by 0.5 mm/s on average, and its quadrupole couplings missed 83 measured ones of various elements, three of them Sb's, by 10% in the median."}, "notes": ["The parameters are for atoms at rest. Velocities are for the γ ray of 37.13 keV. The coupling is eQVzz, for the ground level's tabulated quadrupole moment Q of −543 mb (Stone, IAEA, INDC(NDS)-0833, 2021).", "The isomer shift is against InSb, from the density at the nucleus by a straight line that is fitted to the measured shifts of 16 sites. In our tests that line put InSb itself at +0.47 mm/s, and not at zero. How well it ranks similar crystals hasn't been tested.", "Spin–orbit coupling is left out, which can move the gradients at and beside Sb. In our tests it moved some heavy elements' by next to nothing, and Bi's in Bi₂Se₃ by over half.", "The remaining notes are on the crystal's structure and ground state.", "Without spin–orbit coupling, a narrow gap in r²SCAN+rVV10 of a compound of Sb, Te, Hg or Tl can be too wide as well as too narrow."], "structure": {"cell": {"a": 7.091, "b": 13.982, "c": 6.12}, "sites": [["K", "4c", 0, 0.1979, 0.25], ["K", "4c", 0, 0.6064, 0.25], ["Ni", "4a", 0, 0, 0], ["Sb", "8g", 0.1978, 0.8982, 0.25]], "relaxed_in": "r²SCAN+rVV10", "starting_structure": "a calculated one from the Alexandria database"}, "values": {"sites": {"Sb": {"isomer_shift_mm_per_s": 0.13, "quadrupole_coupling_mm_per_s": -12.45, "Vzz_1e21_V_per_m2": 28.4, "asymmetry": 0.07, "Vzz_axis": "at 72° to its shortest bond (to Ni)"}}}, "ground_state": {"method": "r²SCAN+rVV10", "program": "dft", "energy_above_hull_meV_per_atom": 34, "magnetic_order": "none"}, "notes_on_the_results": {"notes": ["By Löwdin's projections, Sb's valence shell holds 1.73 s and 3.94 p electrons, of which the p orbital along the axis of Vzz holds 1.08 electrons, and the two across it 1.43 each on average. These counts move charge from anions to cations, so they compare only between sites with like neighbours, and to about 0.03 electron. In our tests such counts followed large changes of a gradient, but not always those of about 10%. In a few test crystals an s electron was worth about −19 mm/s of shift, and a p electron +1."]}, "run_times": {"this_property": ["r²SCAN+rVV10 single point with electric field gradients (10 atoms, 128 k-points): 34 s on 4 vCPUs (Intel Xeon).", "r²SCAN+rVV10 single point (10 atoms, 128 k-points): 43 s on 4 vCPUs (Intel Xeon).", "Together these used 5.1 vCPU-minutes."]}}